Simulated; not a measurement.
{"formula": "W2NCl8", "space_group": "P-1", "property": "electric field gradients and quadrupole couplings", "method": {"name": "r²SCAN+U+rVV10 (U = 3 eV on W)", "program": "dft", "known_error": "In our tests on 74 crystals, none a known magnet or with a U, 83 quadrupole couplings lay typically 10% from the measured ones, but small ones can be far off, and in four salts with nearly degenerate d orbitals Fe's Mössbauer splittings were mostly 1.6 to 3 times too large."}, "notes": ["The gradients are for atoms at rest. Vzz is the tensor's principal value of largest size. A coupling is the size of eQVzz/h, for the isotope's tabulated quadrupole moment Q (Stone, IAEA, INDC(NDS)-0833, 2021). A site's number counts its element's sites in the structure's order.", "Spin–orbit coupling is left out, which can move the gradients at and beside W. In our tests it moved some heavy elements' by next to nothing, and Bi's in Bi₂Se₃ by over half.", "We haven't compared a gradient at W with measurement, so the known error doesn't cover it.", "The gradients are those of the magnetic state, whose order, uneven filling of the orbitals or slight distortion can give a site a gradient or an asymmetry that the structure's symmetry forbids. Where it makes a site's atoms differ, the largest is given. An NQR line leaves out the hyperfine field of that order, which would split it.", "The remaining notes are on the crystal's structure and ground state.", "r²SCAN+U+rVV10 can choose the wrong magnetic order, or give one to a crystal that really has none."], "caution": "Some of these results are doubtful; see the notes after them.", "structure": {"cell": {"a": 6.237, "b": 6.308, "c": 6.953, "alpha": 89.76, "beta": 98.73, "gamma": 97.11}, "sites": [["W", "2i", 0.0528, 0.904, 0.7678], ["N", "1a", 0, 0, 0], ["Cl", "2i", 0.1128, 0.8036, 0.4129], ["Cl", "2i", 0.218, 0.6142, 0.8758], ["Cl", "2i", 0.2803, 0.2954, 0.3115], ["Cl", "2i", 0.3791, 0.1144, 0.7767]], "relaxed_in": "r²SCAN+U+rVV10 (U = 3 eV on W)", "starting_structure": "a calculated one from the Materials Project"}, "values": {"sites": {"W": {"Vzz_1e21_V_per_m2": -14.9, "asymmetry": 0.3}, "N": {"Vzz_1e21_V_per_m2": 3.61, "asymmetry": 0.99, "isotope": "14N", "quadrupole_coupling_size_MHz": 1.78, "highest_NQR_line_MHz": 1.78}, "Cl1": {"Vzz_1e21_V_per_m2": -12.6, "asymmetry": 0.75, "Vzz_axis": "at 90° to its shortest bond (to W)", "isotope": "35Cl", "quadrupole_coupling_size_MHz": 24.9, "highest_NQR_line_MHz": 13.6}, "Cl2": {"Vzz_1e21_V_per_m2": 13.1, "asymmetry": 0.4, "Vzz_axis": "towards a neighbouring W", "isotope": "35Cl", "quadrupole_coupling_size_MHz": 25.9, "highest_NQR_line_MHz": 13.3}, "Cl3": {"Vzz_1e21_V_per_m2": 10.3, "asymmetry": 0.05, "Vzz_axis": "towards a neighbouring W", "isotope": "35Cl", "quadrupole_coupling_size_MHz": 20.3, "highest_NQR_line_MHz": 10.1}, "Cl4": {"Vzz_1e21_V_per_m2": 10.3, "asymmetry": 0.02, "Vzz_axis": "towards a neighbouring W", "isotope": "35Cl", "quadrupole_coupling_size_MHz": 20.4, "highest_NQR_line_MHz": 10.2}}}, "ground_state": {"method": "r²SCAN+U+rVV10", "program": "dft", "energy_above_hull_meV_per_atom": 40, "magnetic_order": "ferromagnetic", "kind_of_order_is_decided_in_this_method": false}, "notes_on_the_results": {"notes": ["By Löwdin's projections, Cl1's p orbital along the axis of Vzz holds 1.91 electrons, and the two across it 1.74 each on average; Cl2's p orbital along the axis of Vzz holds 1.62 electrons, and the two across it 1.84 each on average; Cl4's p orbital along the axis of Vzz holds 1.65 electrons, and the two across it 1.82 each on average. These counts move charge from anions to cations, so they compare only between sites with like neighbours, and to about 0.03 electron. In our tests such counts followed large changes of a gradient, but not always those of about 10%.", "Where the asymmetry is near 1, Vzz's sign and axis say little.", "The remaining notes are on the crystal's structure and ground state.", "The magnetic order is undecided, since the lowest states are too close to rank with confidence.", "Where a spin is spread over several atoms, as here, the gap in r²SCAN+U+rVV10 was mostly from a tenth to nearly all of HSE06's in our tests."]}, "run_times": {"this_property": ["r²SCAN+U+rVV10 single point with electric field gradients (11 atoms, 144 k-points, spin-polarised): 34 s on 16 vCPUs (AMD EPYC).", "r²SCAN+U+rVV10 single point (11 atoms, 144 k-points, spin-polarised): 32 s on 16 vCPUs (AMD EPYC).", "Together these used 18 vCPU-minutes."]}}